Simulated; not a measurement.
{"formula": "RbPbVS4", "space_group": "P2_1/m", "property": "spin–orbit splittings at the band edges", "method": {"name": "r²SCAN with spin–orbit coupling", "program": "dft", "known_error": "In our tests on 11 semiconductors with no atom heavier than tellurium, r²SCAN's split-off energies were typically 5% under the measured ones (in Carrier and Wei, arXiv:cond-mat/0403409), while its gaps are usually too narrow, and its spin splittings have had only one test against measurement (Sakano et al., arXiv:1205.3005)."}, "notes": ["The bands, and so the gap, were made self-consistent with spin–orbit coupling, with no atom moved.", "The crystal has an inversion, which with time reversal keeps every level twofold, so no band's spins are split.", "Coordinates of k are in the reciprocal axes of the conventional cell."], "caution": "The crystal's structure or ground state is in some doubt; see the notes after the results.", "structure": {"cell": {"a": 6.739, "b": 6.76, "c": 8.775, "beta": 107.63}, "sites": [["Rb", "2e", 0.2185, 0.25, 0.4297], ["Pb", "2e", 0.2506, 0.25, 0.9443], ["V", "2e", 0.6984, 0.25, 0.8128], ["S", "2e", 0.8915, 0.25, 0.6576], ["S", "2e", 0.8904, 0.25, 0.0574], ["S", "4f", 0.5046, 0.4988, 0.2261]], "relaxed_in": "r²SCAN+rVV10", "starting_structure": "a calculated one from the Alexandria database"}, "values": {"r²SCAN_gap_without_the_coupling_eV": 1.78, "r²SCAN_gap_with_the_coupling_eV": 1.71, "valence_top_at": "near k = (0.5, 0.33, 0)", "conduction_bottom_at": "zone-boundary point k = (0.5, 0, −0.5)", "valence_spin_splitting_meV": 0, "valence_spin_splitting_coefficient_α_eV_Å": 0, "conduction_spin_splitting_meV": 0, "conduction_spin_splitting_coefficient_α_eV_Å": 0}, "ground_state": {"method": "r²SCAN+rVV10", "program": "dft", "energy_above_hull_meV_per_atom": 0, "magnetic_order": "none"}, "notes_on_the_results": {"notes": ["Without the coupling, neither edge is a threefold level that lies clear of the other bands, so no split-off energy is given.", "The remaining notes are on the crystal's structure and ground state.", "Spin–orbit coupling narrows the gap in r²SCAN+rVV10 little, if at all. In our tests on such compounds of Pb, Bi or Po, that gap was typically 20 to 30% narrower than HSE06's, which may itself be too wide."]}, "run_times": {"this_property": ["r²SCAN single point, 2 runs (14 atoms): 13 s (24 k-points) and 28 s (96 k-points) on 4 vCPUs (Intel Xeon).", "r²SCAN single point with band energies, 2 runs (14 atoms, 24 k-points): 10 s (bands at 42 k-points) and 12 s (bands at 86 k-points) on 16 vCPUs (Intel Xeon).", "r²SCAN single point with band energies, 2 runs (14 atoms, 24 k-points, bands at 10 k-points): 8 s each on 4 vCPUs.", "r²SCAN+SOC single point with band energies (14 atoms, 24 k-points, with a search for the band edges over many further k-points): 15 s on 16 vCPUs (Intel Xeon).", "Together these used 14 vCPU-minutes."]}}